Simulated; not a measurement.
{"formula": "Cs2CuCl7", "space_group": "I4/mmm", "property": "band gap", "method": {"name": "HSE06, without phonons or spin–orbit coupling, but for the values that name the coupling", "program": "dft", "known_error": "In our one test on a compound with trivalent Cu, Ag or Au, the mixed-valent AgO, HSE06's gap was a few tenths of an eV narrower than the measured one, though it often overstates other metals' gaps between d levels."}, "notes": ["If this gap lies between the filled and the empty d levels of Cu, HSE06 may overstate it, since in pyrite it sets such levels over 1 eV farther apart than GW does (Zhang and Jiang, 2021, Front. Chem. 9, 747972).", "Coordinates of k are in the reciprocal axes of the conventional cell.", "The remaining notes are on the crystal's structure and ground state.", "DFT overbinds the Cl₃⁻ ion. In our test of the free ion, Cl⁻ and Cl₂ bind by 1.07 eV in CCSD(T), but by 1.50 in r²SCAN and 1.29 in HSE06. So a crystal that holds it can seem more stable than it is, by about that difference for each ion. In our tests on three salts of Br₃⁻ and I₃⁻, which are measured from the solid halogens, r²SCAN and HSE06 differed by under 0.1 eV, against 0.6 to 0.7 for those of F₃⁻."], "structure": {"cell": {"a": 7.421, "c": 10.328}, "sites": [["Cs", "4d", 0, 0.5, 0.25], ["Cu", "2a", 0, 0, 0], ["Cl", "2b", 0, 0, 0.5], ["Cl", "4e", 0, 0, 0.2786], ["Cl", "8h", 0.2076, 0.2076, 0]], "relaxed_in": "r²SCAN+rVV10", "starting_structure": "a guess, made by putting other elements into another crystal's structure, and relaxing or resizing it with learned potentials"}, "values": {"band_gap_eV": 1.77, "gap_type": "direct", "valence_top_at": "zone-boundary point k = (0.5, 0.5, 0.5)", "conduction_bottom_at": "zone-boundary point k = (0.5, 0.5, 0.5)", "least_direct_gap_eV": 1.77, "band_gap_with_spin_orbit_eV": 1.76}, "ground_state": {"method": "r²SCAN+rVV10", "program": "dft", "energy_above_hull_meV_per_atom": 0, "band_gap_eV": 0.94, "magnetic_order": "none"}, "notes_on_the_results": {"notes": ["The valence bands are as high at a point near k = (0.2, 0.2, 0.8), to within 0.01 eV.", "The conduction bands are as low at the zone-boundary point k = (0.5, 0.5, 0), to within 0.01 eV.", "The gap with spin–orbit coupling is HSE06's, less the 0.01 eV that the coupling takes from the gap in r²SCAN on this structure.", "In hindsight, the test on AgO probably shows no error of HSE06's."]}, "run_times": {"this_property": ["HSE06 single point with band energies (10 atoms, 75 k-points, bands at 5 k-points): 23 s on 16 vCPUs (Intel Xeon).", "r²SCAN single point, 2 runs (10 atoms): 5 s (3×3×3 k-mesh) and 13 s (5×5×5 k-mesh) on 4 vCPUs (AMD EPYC).", "r²SCAN single point with band energies, 2 runs (10 atoms, 3×3×3 k-mesh): 8 s (bands at 39 k-points) and 13 s (bands at 31 k-points) on 4 vCPUs (AMD EPYC).", "r²SCAN+SOC single point with band energies (10 atoms, 3×3×3 k-mesh, with a search for the band edges over many further k-points): 6 s on 16 vCPUs (AMD EPYC).", "Together these used 10 vCPU-minutes.", "Of these, the runs added for a study of the band edges with spin–orbit coupling (methods run: r²SCAN, r²SCAN+SOC) used 4.2 vCPU-minutes.", "A calculation may also rest on runs that weren't added for it."]}}